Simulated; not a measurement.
{"formula": "BaSr3Ti4O12", "space_group": "I4mm", "property": "Pockels effect", "method": {"name": "r²SCAN perturbation theory for χ⁽²⁾, the Raman tensors, the Born charges and the vibrations at Γ, in a clamped cell at 0 K and at low optical frequency", "program": "The DFT code, with our own scripts for combining those by Veithen, Gonze and Ghosez's formula", "known_error": "In our tests of χ⁽²⁾, from which the electrons' part follows, on 17 crystals with gaps over 1.5 eV in r²SCAN, a main entry was typically 15% from the one measured with infrared light and at worst 3 times it, in NaNO₂, and small entries were far rougher."}, "notes": ["The electrons' response keeps r²SCAN's own gap, which is about 2.3 eV on its k-mesh, though a mesh can miss the band edges. The electrons' part of r doesn't rest on the vibrations, and is given for its own best directions.", "The remaining notes are on the crystal's structure and ground state.", "The gap in r²SCAN is typically 20 to 30% too narrow, by our tests."], "structure": {"cell": {"a": 7.844, "c": 7.927}, "sites": [["Ba", "2a", 0, 0, 0.0004], ["Sr", "2a", 0, 0, 0.4955], ["Sr", "4b", 0, 0.5, 0.4962], ["Ti", "8c", 0.2497, 0.2497, 0.744], ["O", "8c", 0.2472, 0.2472, 0.5089], ["O", "8d", 0.2512, 0, 0.2589], ["O", "8d", 0.2527, 0, 0.7565]], "relaxed_in": "r²SCAN", "starting_structure": "an ordered model of a disordered alloy, made by putting other elements into a structure from the Materials Project or the Crystallography Open Database and relaxing it with the learned potential PET-OMat"}, "values": {"largest_r_pm_per_V": null, "largest_n3r_pm_per_V": null, "largest_n3r_over_the_permittivity_along_the_field_pm_per_V": null, "largest_electrons_part_pm_per_V": 1.9, "refractive_indices_for_light_polarised": {"across c": 2.373, "along c": 2.301}}, "ground_state": {"method": "r²SCAN", "program": "dft", "energy_above_hull_meV_per_atom": 5, "magnetic_order": "none"}, "notes_on_the_results": {"notes": ["No r is given. A vibration at Γ is imaginary, at 67i cm⁻¹, so in r²SCAN the crystal would distort, unless zero-point motion or heat holds it. The ions' response is given only at a minimum. That vibration's kinetic energy is 62% O and 33% Ti. Moving the atoms along the vibration at 67i cm⁻¹ would lower the space group to Cm, or further, depending on how its components are combined."]}, "run_times": {"this_property": ["r²SCAN DFPT Raman tensors and χ⁽²⁾ with their ground state (20 atoms, 4×4×4 k-mesh, 4×4×4 k-mesh for the density and further k-points of its own for the field's response): 7 s on one H100 GPU.", "r²SCAN DFPT Γ-point phonons, permittivity and Born charges with their ground state (20 atoms, 4×4×4 k-mesh, 4×4×4 k-mesh for the density and further k-points of its own for the field's response): 5 s on one H100 GPU.", "Together these used 12 s of an H100."]}}